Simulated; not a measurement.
{"material": "amorphous Mg₀.₆Ca₀.₄O₁ on 4H-SiC", "family": "amorphous insulators on GaN and silicon carbide", "design": {"channel": "4H-SiC", "host": "Mg", "guest": "Ca", "share": 0.4, "nitrogen": 0}, "what": "one cell of amorphous Mg₀.₆Ca₀.₄O₁", "formula": "Ca24Mg36O60", "method": "Quenched from the melt with the learned potential PET-MAD, which also gave the vibrations, and relaxed with its cell in r²SCAN (our DFT code). The gap with vibrations is from one snapshot, so its difference from the gap at rest is noisy. A gap is at Γ. It passes over one filled level for every 20 anions, and up to as many empty ones that are spread over fewer than ten atoms. The optical permittivity is from r²SCAN in VASP.", "check_against_measurements": {"summary": "Barriers for holes were compared with 18 photoemission values from three groups, mostly of simple oxides on GaN. A change of insulator within one group's values was 0.63 eV off, against 1.03 eV for predicting no change, but among the metal oxides alone it was hardly better than predicting no change. Barriers for electrons failed the same check (1.6 eV off, no better than no change), and oxynitrides, the interface's own dipole and the other properties are unchecked.", "properties": {"barrier for holes": {"bar": "missed, with an error in a change of 0.63 eV, where 0.5 was allowed and predicting no change gives 1.03", "least_change_taken_as_resolved": "0.65 eV"}}, "failed": {"barrier for electrons": "an error in a change of 1.63 eV, against a bar of 0.50 and 1.60 for predicting no change"}}, "known_limit": "Against 12 measured cases on GaN and SiC, ten of this method's conduction edges were within about 0.8 eV, as often high as low. MgO's was about 3 eV too low, and that of an oxide of Al and Ti 1.5 eV too high. So a change in the barrier for electrons between insulators was no better than predicting none.", "caveats": ["By our own rule, a cell is partly crystallised if its cations' strongest Bragg peak is over half a perfect crystal's. Glassy ones have 0.15 to 0.4 of it, and some lie between.", "The hybrid's gaps of these glasses can miss those of real films by about 2 eV either way. Silica's is 9.9 eV against a measured 8.9 (Afanas'ev and Stesmans, 2000), and MgO's barriers on GaN are 2.3 eV for holes and 0.1 for electrons, against a measured 1.2 and 2.8 (Supardan and colleagues, 2019)."], "quench_ps": 13.8, "partly_crystallised": false, "density_g_cm3": 2.776, "optical_permittivity_zz": 3.009, "gap_ev": {"r2scan": 3.297, "hse06": 4.252, "dielectric_dependent_pbe0": 5.719, "dielectric_dependent_pbe0_with_vibrations": 5.443}, "cations": {"Ca": {"anions_around": 5.042, "median_bond_angstrom": 2.337}, "Mg": {"anions_around": 4.222, "median_bond_angstrom": 2.0}}, "largest_force_left_ev_angstrom": 0.016, "structure_from_learned_potential": {"lattice_angstrom": [[11.839, 0.0, 0.0], [0.0, 11.839, 0.0], [0.0, 0.0, 11.839]], "sites_fractional": [["O", 0.4522, 0.3506, 0.9162], ["O", 0.6244, 0.1684, 0.2619], ["O", 0.3072, 0.1776, 0.0144], ["O", 0.5711, 0.8221, 0.8525], ["O", 0.9542, 0.8482, 0.0906], ["O", 0.336, 0.278, 0.2301], ["O", 0.9334, 0.5194, 0.4866], ["Mg", 0.9792, 0.1701, 0.8021], ["Mg", 0.0766, 0.7597, 0.0025], ["Mg", 0.8286, 0.8117, 0.2098], ["O", 0.3045, 0.8807, 0.4909], ["O", 0.2057, 0.2846, 0.7786], ["O", 0.0673, 0.1404, 0.9512], ["O", 0.5249, 0.9606, 0.5939], ["Ca", 0.918, 0.7035, 0.4603], ["O", 0.1721, 0.3713, 0.5199], ["Mg", 0.3835, 0.8812, 0.6402], ["Ca", 0.2828, 0.2586, 0.4211], ["Mg", 0.4853, 0.6716, 0.4993], ["Mg", 0.1399, 0.2506, 0.6314], ["O", 0.506, 0.7727, 0.3693], ["Mg", 0.2781, 0.5526, 0.0032], ["Mg", 0.0595, 0.4944, 0.9833], ["Ca", 0.3835, 0.8003, 0.8868], ["Mg", 0.3598, 0.3358, 0.7813], ["Mg", 0.2676, 0.1164, 0.7376], ["Ca", 0.9445, 0.168, 0.3229], ["Mg", 0.2932, 0.8996, 0.3273], ["O", 0.4072, 0.533, 0.4512], ["Ca", 0.0015, 0.4618, 0.6659], ["Ca", 0.5368, 0.8885, 0.2187], ["Ca", 0.1606, 0.9935, 0.5625], ["Mg", 0.5361, 0.4783, 0.9672], ["O", 0.68, 0.411, 0.0058], ["Mg", 0.1459, 0.6525, 0.2263], ["Mg", 0.8105, 0.3838, 0.9064], ["Ca", 0.1222, 0.968, 0.8748], ["O", 0.8975, 0.949, 0.2963], ["O", 0.2748, 0.1511, 0.5745], ["O", 0.8234, 0.4628, 0.761], ["Mg", 0.938, 0.9333, 0.4544], ["O", 0.4149, 0.1755, 0.7781], ["Ca", 0.6259, 0.8055, 0.6717], ["O", 0.9753, 0.2738, 0.6588], ["O", 0.92, 0.4286, 0.0269], ["Ca", 0.4168, 0.0612, 0.9331], ["Mg", 0.5556, 0.2382, 0.8451], ["O", 0.0984, 0.0799, 0.7184], ["O", 0.4379, 0.903, 0.0538], ["Mg", 0.7514, 0.1041, 0.829], ["Ca", 0.4792, 0.15, 0.608], ["O", 0.8081, 0.9628, 0.917], ["Ca", 0.6286, 0.9391, 0.9811], ["Ca", 0.7073, 0.0334, 0.5485], ["O", 0.0077, 0.8002, 0.8535], ["O", 0.7965, 0.6689, 0.9843], ["O", 0.1815, 0.5101, 0.3008], ["Mg", 0.0394, 0.8866, 0.2342], ["Mg", 0.1862, 0.253, 0.9356], ["O", 0.8024, 0.8628, 0.53], ["Mg", 0.6787, 0.28, 0.3801], ["Ca", 0.2214, 0.1273, 0.1687], ["Mg", 0.1849, 0.3776, 0.2015], ["O", 0.8418, 0.1359, 0.159], ["O", 0.0383, 0.8365, 0.5573], ["O", 0.8483, 0.0598, 0.6916], ["Mg", 0.6821, 0.789, 0.4153], ["Ca", 0.7523, 0.5215, 0.4063], ["Ca", 0.18, 0.7369, 0.471], ["Mg", 0.8674, 0.8135, 0.9444], ["O", 0.1566, 0.5929, 0.5849], ["O", 0.1966, 0.3965, 0.0287], ["O", 0.0516, 0.7459, 0.3245], ["Mg", 0.8783, 0.6072, 0.8395], ["Mg", 0.2841, 0.4908, 0.5625], ["O", 0.8462, 0.2264, 0.8899], ["O", 0.7791, 0.716, 0.7572], ["Ca", 0.9013, 0.8719, 0.7016], ["O", 0.4083, 0.0175, 0.3107], ["Mg", 0.7344, 0.0381, 0.2692], ["O", 0.6065, 0.1229, 0.9501], ["O", 0.7329, 0.3966, 0.2694], ["Mg", 0.0869, 0.4852, 0.4361], ["Mg", 0.6651, 0.6923, 0.8839], ["O", 0.0841, 0.2499, 0.2244], ["O", 0.3073, 0.6227, 0.8568], ["Mg", 0.3689, 0.3314, 0.0633], ["O", 0.782, 0.6949, 0.3125], ["Mg", 0.2877, 0.8572, 0.1142], ["O", 0.645, 0.1898, 0.713], ["O", 0.0349, 0.5547, 0.8319], ["Ca", 0.9621, 0.2475, 0.0635], ["O", 0.6437, 0.9524, 0.3786], ["Mg", 0.4682, 0.1741, 0.2963], ["Mg", 0.933, 0.1402, 0.5767], ["O", 0.4787, 0.2592, 0.4444], ["O", 0.2139, 0.8393, 0.9753], ["O", 0.3042, 0.9496, 0.7708], ["O", 0.1855, 0.9509, 0.2136], ["O", 0.4132, 0.5072, 0.0893], ["O", 0.131, 0.6202, 0.066], ["Ca", 0.3909, 0.5836, 0.268], ["Ca", 0.1487, 0.6799, 0.7623], ["Mg", 0.4988, 0.4078, 0.5178], ["Ca", 0.7838, 0.5175, 0.1248], ["O", 0.0257, 0.0735, 0.4636], ["Ca", 0.776, 0.3009, 0.6416], ["O", 0.5693, 0.5717, 0.8327], ["O", 0.662, 0.4055, 0.5291], ["Mg", 0.8573, 0.9976, 0.0735], ["O", 0.434, 0.7229, 0.6524], ["O", 0.7169, 0.9171, 0.1459], ["Mg", 0.4277, 0.5859, 0.7511], ["Mg", 0.4862, 0.932, 0.4365], ["Ca", 0.6822, 0.5472, 0.6744], ["O", 0.6494, 0.6651, 0.5291], ["O", 0.2897, 0.7459, 0.2427], ["Ca", 0.6871, 0.2446, 0.1041], ["O", 0.8, 0.1853, 0.4671], ["O", 0.4078, 0.441, 0.6629]]}, "structure_after_r2scan": {"lattice_angstrom": [[11.928, 0.271, 0.069], [0.271, 11.885, 0.115], [0.069, 0.115, 11.808]], "sites_fractional": [["O", 0.4534, 0.3476, 0.9113], ["O", 0.6299, 0.1862, 0.2603], ["O", 0.312, 0.1708, 0.019], ["O", 0.5698, 0.8257, 0.8532], ["O", 0.9618, 0.849, 0.0931], ["O", 0.3395, 0.2896, 0.2278], ["O", 0.9278, 0.5199, 0.4887], ["Mg", 0.977, 0.1677, 0.8048], ["Mg", 0.0857, 0.7586, 0.0026], ["Mg", 0.8417, 0.8219, 0.2207], ["O", 0.2968, 0.8736, 0.4992], ["O", 0.2019, 0.2811, 0.7818], ["O", 0.0663, 0.136, 0.9504], ["O", 0.5215, 0.9699, 0.596], ["Ca", 0.919, 0.7053, 0.4688], ["O", 0.1688, 0.3683, 0.5236], ["Mg", 0.383, 0.8857, 0.6403], ["Ca", 0.2744, 0.2495, 0.4209], ["Mg", 0.4751, 0.6905, 0.4902], ["Mg", 0.1369, 0.247, 0.6356], ["O", 0.4881, 0.8116, 0.369], ["Mg", 0.2734, 0.5488, 0.9963], ["Mg", 0.0583, 0.4918, 0.9755], ["Ca", 0.3841, 0.7918, 0.8848], ["Mg", 0.3522, 0.3351, 0.7833], ["Mg", 0.2669, 0.1136, 0.7407], ["Ca", 0.9538, 0.16, 0.3198], ["Mg", 0.3243, 0.8775, 0.3362], ["O", 0.4037, 0.5462, 0.4536], ["Ca", 0.9964, 0.4577, 0.664], ["Ca", 0.5453, 0.9177, 0.22], ["Ca", 0.159, 0.9895, 0.5672], ["Mg", 0.5332, 0.4738, 0.9622], ["O", 0.6793, 0.4081, 0.0048], ["Mg", 0.14, 0.6431, 0.2255], ["Mg", 0.8079, 0.3777, 0.9026], ["Ca", 0.1261, 0.9642, 0.8771], ["O", 0.9076, 0.9558, 0.3005], ["O", 0.2731, 0.1446, 0.5766], ["O", 0.8167, 0.4592, 0.7579], ["Mg", 0.9384, 0.9349, 0.4611], ["O", 0.4111, 0.1721, 0.7802], ["Ca", 0.6211, 0.8097, 0.6694], ["O", 0.9709, 0.2724, 0.6609], ["O", 0.9208, 0.424, 0.0144], ["Ca", 0.4178, 0.0486, 0.9319], ["Mg", 0.5494, 0.2287, 0.841], ["O", 0.0995, 0.0796, 0.7214], ["O", 0.4416, 0.8979, 0.0647], ["Mg", 0.7514, 0.1002, 0.8283], ["Ca", 0.472, 0.1584, 0.6082], ["O", 0.8111, 0.9557, 0.9143], ["Ca", 0.636, 0.9298, 0.982], ["Ca", 0.708, 0.0453, 0.5548], ["O", 0.0135, 0.8008, 0.8557], ["O", 0.7943, 0.6685, 0.9796], ["O", 0.1738, 0.4957, 0.2969], ["Mg", 0.0517, 0.8866, 0.237], ["Mg", 0.1858, 0.2434, 0.9407], ["O", 0.8004, 0.8697, 0.5357], ["Mg", 0.697, 0.2925, 0.3723], ["Ca", 0.2521, 0.1119, 0.186], ["Mg", 0.1819, 0.3664, 0.1955], ["O", 0.8457, 0.137, 0.1568], ["O", 0.0367, 0.8337, 0.5637], ["O", 0.8493, 0.0611, 0.6913], ["Mg", 0.6864, 0.8061, 0.4213], ["Ca", 0.751, 0.536, 0.4043], ["Ca", 0.1774, 0.7378, 0.4622], ["Mg", 0.875, 0.8069, 0.9526], ["O", 0.1483, 0.591, 0.5726], ["O", 0.1954, 0.3911, 0.0233], ["O", 0.045, 0.7407, 0.3225], ["Mg", 0.871, 0.5986, 0.8365], ["Mg", 0.2791, 0.4879, 0.559], ["O", 0.8393, 0.218, 0.8956], ["O", 0.7748, 0.7091, 0.7486], ["Ca", 0.8964, 0.8715, 0.7082], ["O", 0.4057, 0.044, 0.3151], ["Mg", 0.7433, 0.0494, 0.2713], ["O", 0.6066, 0.1137, 0.9478], ["O", 0.7491, 0.4112, 0.2713], ["Mg", 0.0828, 0.4852, 0.4373], ["Mg", 0.6627, 0.6903, 0.8796], ["O", 0.0952, 0.2345, 0.2227], ["O", 0.2982, 0.6216, 0.8488], ["Mg", 0.3676, 0.3275, 0.0571], ["O", 0.7849, 0.7114, 0.3227], ["Mg", 0.2955, 0.8391, 0.1236], ["O", 0.6429, 0.1891, 0.7078], ["O", 0.0292, 0.554, 0.8232], ["Ca", 0.9661, 0.2445, 0.0662], ["O", 0.6487, 0.9705, 0.3817], ["Mg", 0.4738, 0.1984, 0.2996], ["Mg", 0.9332, 0.1426, 0.5772], ["O", 0.4639, 0.2715, 0.4491], ["O", 0.2209, 0.8347, 0.9844], ["O", 0.3073, 0.949, 0.7782], ["O", 0.203, 0.9374, 0.2294], ["O", 0.4079, 0.5008, 0.0805], ["O", 0.1258, 0.6126, 0.0637], ["Ca", 0.369, 0.5434, 0.266], ["Ca", 0.139, 0.6782, 0.7494], ["Mg", 0.4969, 0.4153, 0.5174], ["Ca", 0.7842, 0.5127, 0.1156], ["O", 0.0262, 0.0708, 0.4675], ["Ca", 0.7711, 0.3042, 0.6392], ["O", 0.5645, 0.5749, 0.8305], ["O", 0.66, 0.4128, 0.5236], ["Mg", 0.8617, 0.0002, 0.0678], ["O", 0.4378, 0.7279, 0.6555], ["O", 0.7264, 0.9279, 0.1493], ["Mg", 0.4232, 0.5849, 0.7454], ["Mg", 0.4934, 0.9631, 0.4369], ["Ca", 0.6788, 0.5546, 0.6678], ["O", 0.6396, 0.6781, 0.5216], ["O", 0.2862, 0.7211, 0.2502], ["Ca", 0.6868, 0.2332, 0.0849], ["O", 0.8045, 0.189, 0.4645], ["O", 0.4017, 0.4396, 0.6632]]}, "run_times": ["r²SCAN and HSE06 on the channel's crystal in our DFT code (8 atoms): 8 s on 16 vCPUs (Intel Xeon).", "melt, quench and vibrations of the glass with PET-MAD, 6 runs (120 atoms): 1,305 to 1,945 s each on 4 vCPUs (AMD EPYC, Intel Xeon).", "r²SCAN relaxation of the glass in our DFT code, 6 runs (120 atoms): 197 to 710 s each on 16 vCPUs (Intel Xeon).", "levels of the glass in our DFT code, once with HSE06 and twice with dielectric-dependent PBE0, 6 runs (120 atoms): 541 to 1,906 s each on 16 vCPUs (Intel Xeon).", "melt and quench of the insulator on the channel with PET-MAD, 10 runs (294 atoms): 985 to 1,802 s each on 16 vCPUs (AMD EPYC, Intel Xeon).", "r²SCAN relaxation of the stack in our DFT code, 10 runs (390 atoms): 245 to 599 s each on 16 vCPUs (Intel Xeon)."]}